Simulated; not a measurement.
{"formula": "TaTe2", "space_group": "C2/m", "property": "surface energy and work function", "of": {"face": "(0 0 1)", "termination": "2 Te, with Ta at 1.32 Å beneath it as cut"}, "method": {"name": "r²SCAN+rVV10 on a slab", "program": "dft", "known_error": "In our r²SCAN tests, work functions were 0.2 eV too low on average and up to 0.7 (37 faces of 16 crystals), and five elements' mean surface energies within 21% of measurement; compounds' are untested."}, "notes": ["The surface stress is rough: in our test on one face of a metal, it went from 0.8 to 1.9 N/m with the mesh and the thickness.", "Layers, chains or molecules can stay where the learned potential left them, with forces under the limit, so the outer atoms' moves are unsure.", "The cut breaks no bond between nearest neighbours.", "The slab is bare and stoichiometric. A learned potential (PET-OMat) chose its cut and starting positions, from which r²SCAN+rVV10 relaxed it. A reconstruction may have been missed, and no other thickness was tried.", "The values leave out spin–orbit coupling.", "The remaining notes are on the crystal's structure and ground state.", "A crystal with this formula and space group has been made, but this one began from another, predicted structure, and needn't have the same arrangement of atoms."], "caution": "The crystal's structure or ground state is in some doubt; see the notes after the results.", "values": {"surface_energy_J_per_m2": 0.18, "cleavage_energy_meV_per_A2": 22.1, "work_function_eV": 4.66, "tensile_surface_stress_averaged_over_directions_N_per_m": 0.1, "outer_atoms_move_out_from_slab_middle_A": {"Te": 0.01}}, "structure": {"cell": {"a": 13.166, "b": 3.659, "c": 7.365, "beta": 111.23}, "sites": [["Ta", "4i", 0.1179, 0, 0.0509], ["Te", "4i", 0.2148, 0, 0.7574], ["Te", "4i", 0.4746, 0, 0.7561]], "relaxed_in": "r²SCAN+rVV10", "starting_structure": "a calculated one from the Alexandria database", "slab": {"atoms": 12, "thickness_A": 13.7, "surface_cell": {"a": 3.66, "b": 6.83, "gamma": 105.5}}}, "ground_state": {"method": "r²SCAN+rVV10", "program": "dft", "energy_above_hull_meV_per_atom": 35, "magnetic_order": "none"}, "notes_on_the_results": {"notes": ["The slab has a gap of 0.17 eV, at whose middle the Fermi level is taken.", "The remaining notes are on the crystal's structure and ground state.", "The crystal lies 35 meV per atom above another structure of this formula, one from the Materials Project in space group C2/m too but with its atoms arranged differently.", "The ground state's bands, in r²SCAN+rVV10, touch or overlap only slightly, and that functional can close a real gap."]}, "run_times": {"this_property": ["The learned potential PET-OMat, first guess at the structure, which DFT may not use (6 atoms): 14 s on 4 vCPUs (AMD EPYC).", "The learned potential PET-OMat, screening and relaxations of candidate slabs, 2 runs (at most 128 atoms): 62 s (1 face) and 1.8 min (14 faces) on 16 vCPUs.", "r²SCAN+rVV10 relaxation in a fixed cell, 2 runs (cell with vacuum): 18 s (12 atoms, 60 k-points, 4 steps) and 2.2 min (30 atoms, 30 k-points, 8 steps) on 16 vCPUs.", "r²SCAN+rVV10 single point, 4 runs: from 21 s (12 atoms, 120 k-points, cell with vacuum) to 96 s (30 atoms, 60 k-points, cell with vacuum) on 16 vCPUs (Intel Xeon), summing to 3.2 min.", "r²SCAN+rVV10 single point with band energies, 2 runs (cell with vacuum): 54 s (12 atoms, 120 k-points, bands at 32 k-points) and 2.8 min (30 atoms, 60 k-points, bands at 21 k-points) on 16 vCPUs.", "Together these used 3.3 vCPU-hours.", "These runs were for 2 cuts of its faces together."]}}